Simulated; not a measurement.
{"formula": "La4SbNSe2", "space_group": "Cmcm", "property": "electric field gradients and quadrupole couplings", "method": {"name": "r²SCAN+rVV10", "program": "dft", "known_error": "In our tests on 74 crystals, 83 quadrupole couplings of various elements lay typically 10% from the measured ones, and within 25% four times in five, though small ones can be far off."}, "notes": ["The gradients are for atoms at rest. Vzz is the tensor's principal value of largest size. A coupling is the size of eQVzz/h, for the isotope's tabulated quadrupole moment Q (Stone, IAEA, INDC(NDS)-0833, 2021). A site's number counts its element's sites in the structure's order.", "Spin–orbit coupling is left out, which can move the gradients at and beside Sb. In our tests it moved some heavy elements' by next to nothing, and Bi's in Bi₂Se₃ by over half."], "caution": "Some of these results are doubtful; see the notes after them.", "values": {"sites": {"La1": {"Vzz_1e21_V_per_m2": 17.3, "asymmetry": 0.1, "isotope": "139La", "quadrupole_coupling_size_MHz": 86.4, "highest_NQR_line_MHz": 18.5}, "La2": {"Vzz_1e21_V_per_m2": -16.8, "asymmetry": 0.53, "isotope": "139La", "quadrupole_coupling_size_MHz": 83.6, "highest_NQR_line_MHz": 17.4}, "La3": {"Vzz_1e21_V_per_m2": -14.6, "asymmetry": 0.25, "isotope": "139La", "quadrupole_coupling_size_MHz": 72.9, "highest_NQR_line_MHz": 15.5}, "Sb": {"Vzz_1e21_V_per_m2": 18.0, "asymmetry": 0.19, "Vzz_axis": "along c", "isotope": "121Sb", "quadrupole_coupling_size_MHz": 236, "highest_NQR_line_MHz": 70.2}, "N": {"Vzz_1e21_V_per_m2": 1.11, "asymmetry": 0.0, "isotope": "14N", "quadrupole_coupling_size_MHz": 0.548, "highest_NQR_line_MHz": 0.411}, "Se": {"Vzz_1e21_V_per_m2": 1.83, "asymmetry": 0.43}}}, "structure": {"cell": {"a": 4.278, "b": 14.272, "c": 15.022}, "sites": [["La", "4a", 0, 0, 0], ["La", "4c", 0, 0.4207, 0.25], ["La", "8f", 0, 0.2685, 0.6306], ["Sb", "4c", 0, 0.1001, 0.25], ["N", "4c", 0, 0.8312, 0.25], ["Se", "8f", 0, 0.3639, 0.0557]], "relaxed_in": "r²SCAN+rVV10", "starting_structure": "a calculated one from the Alexandria database"}, "ground_state": {"method": "r²SCAN+rVV10", "program": "dft", "energy_above_hull_meV_per_atom": 80, "magnetic_order": "none"}, "notes_on_the_results": {"notes": ["By Löwdin's projections, Sb's p orbital along the axis of Vzz holds 1.29 electrons, and the two across it 1.34 each on average. These counts move charge from anions to cations, so they compare only between sites with like neighbours, and to about 0.03 electron. In our tests an imbalance of under 0.2 electron followed the gradient poorly.", "At La1, La2, La3, N and Se, a coarser mesh of k-points may change the gradient by up to a quarter, or by 0.04 × 10²¹ V/m² where it is small."]}, "run_times": {"this_property": ["r²SCAN+rVV10 single point with electric field gradients, 2 runs (16 atoms): 14 s (192 k-points) and 76 s (450 k-points) on 16 vCPUs.", "r²SCAN+rVV10 single point (16 atoms, 192 k-points): 31 s on 16 vCPUs (AMD EPYC).", "Together these used 32 vCPU-minutes."]}}